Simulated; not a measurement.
{"formula": "Ni3Au2Al2", "space_group": "R-3m", "property": "Bader charges", "method": {"name": "r²SCAN, with Bader's analysis of the density", "program": "our DFT code", "known_error": "In our tests on over 100 crystals, our DFT code's and VASP's mean charges of an element differed by 0.01 e in the median, and by about 0.3 e at most, in perchlorates, where our DFT code's match a calculation with all the electrons."}, "notes": ["Sites are numbered by element in the order of the structure's list, and are given only where an element's atoms differ by 0.05 e or more.", "A Bader charge is not an oxidation state: in a salt it's usually smaller, and in an alloy it also counts how the atoms share the space.", "Our own script averages the atoms' charges, and gives any maximum of the density on a bond between two like atoms of a non-metal or metalloid to those atoms.", "Electrons between the atoms, as in an electride, count as an atom's unless the density has a maximum there.", "The values leave out spin–orbit coupling."], "structure": {"cell": {"a": 4.066, "c": 20.228}, "sites": [["Ni", "3a", 0, 0, 0], ["Ni", "6c", 0, 0, 0.2646], ["Au", "6c", 0, 0, 0.1285], ["Al", "6c", 0, 0, 0.3846]], "relaxed_in": "r²SCAN", "starting_structure": "a calculated one from the Alexandria database"}, "values": {"mean_charges_e": {"Ni": -0.86, "Au": -0.6, "Al": 1.89}, "charges_of_unlike_sites_e": {"Ni1": -0.53, "Ni2": -1.02}, "mean_basin_volumes_Å3": {"Ni": 14.4, "Au": 20.5, "Al": 6.2}}, "ground_state": {"method": "r²SCAN", "program": "our DFT code", "energy_above_hull_meV_per_atom": 99, "magnetic_order": "none"}, "run_times": {"this_property": ["Our DFT code, r²SCAN single point with Bader charges (7 atoms, 864 k-points): 21 s on 4 vCPUs (AMD EPYC)."]}}